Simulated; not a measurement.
{"formula": "InTaS2", "space_group": "P-6m2", "property": "shifts of the vibrations at Γ with pressure", "method": {"name": "harmonic modes at Γ, from force constants by perturbation theory in r²SCAN, in cells with 2% less and more volume, with the shape and atoms relaxed", "program": "The DFT code, with our own scripts for the modes and their slopes", "known_error": "In our only test on a metal, Sb, the slope was nearly twice the measured one, while in 14 insulators without moments, half of 62 measured slopes, all under 10 cm⁻¹ per GPa, were met within 0.4."}, "notes": ["A Grüneisen parameter is −d ln ν/d ln V, and a slope is that times the frequency over the bulk modulus, both at zero pressure and 0 K.", "Under 50 cm⁻¹ neither a Grüneisen parameter nor a slope counts as a value, since a small error in the forces can change them much.", "In our tests, two codes' Grüneisen parameters differed by up to 0.15 for lines above 170 cm⁻¹, and mostly by up to 0.4 for those from 90 to 150, and none under 90 was compared. For a line near 90 cm⁻¹ that pressure softens fast, they were −5.9 and −4.4.", "In our tests on 20 non-magnetic metals in r²SCAN, 1.5 times the k-points along each axis changed the highest line's Grüneisen parameter by 3% or less in 18, and by 10 and 14% in the other two.", "The k-points can move a metal's low modes far: in our tests a denser mesh raised one by half in one metal, and made a large imaginary one real in another.", "The values leave out spin–orbit coupling."], "caution": "Some of these results are doubtful; see the notes after them.", "structure": {"cell": {"a": 3.31, "c": 8.816}, "sites": [["In", "1a", 0, 0, 0], ["Ta", "1d", "1/3", "2/3", 0.5], ["S", "2g", 0, 0, 0.3235]], "relaxed_in": "r²SCAN", "starting_structure": "a calculated one from the Materials Project"}, "values": {"highest_mode_slope_cm-1_per_GPa": 5.6, "highest_mode_gruneisen_parameter": 0.81, "least_gruneisen_parameter_of_modes_from_50_cm-1": 0.54, "modes": [{"frequency_cm-1": 23, "symmetry": "E′", "allowed_in": "Raman and infrared", "gruneisen_parameter": null, "slope_cm-1_per_GPa": null, "kinetic_energy_and_motion": "In 68%, Ta 24%"}, {"frequency_cm-1": 90, "symmetry": "A2″", "allowed_in": "infrared", "gruneisen_parameter": 6.3, "slope_cm-1_per_GPa": 9.9, "kinetic_energy_and_motion": "In 68%, Ta 25%"}, {"frequency_cm-1": 259, "symmetry": "E″", "allowed_in": "Raman", "gruneisen_parameter": 0.61, "slope_cm-1_per_GPa": 2.8, "kinetic_energy_and_motion": "S 100%"}, {"frequency_cm-1": 319, "symmetry": "E′", "allowed_in": "Raman and infrared", "gruneisen_parameter": 0.54, "slope_cm-1_per_GPa": 3.0, "kinetic_energy_and_motion": "S 74%, Ta 26%; stretches Ta–S"}, {"frequency_cm-1": 391, "symmetry": "A1′", "allowed_in": "Raman", "gruneisen_parameter": 0.54, "slope_cm-1_per_GPa": 3.7, "kinetic_energy_and_motion": "S 100%; stretches Ta–S"}, {"frequency_cm-1": 397, "symmetry": "A2″", "allowed_in": "infrared", "gruneisen_parameter": 0.81, "slope_cm-1_per_GPa": 5.6, "kinetic_energy_and_motion": "S 75%, Ta 24%; stretches Ta–S"}], "bulk_modulus_GPa": 57, "percent_change_of_axes_for_1_percent_of_volume": {"a": 0.26, "c": 0.47}}, "ground_state": {"method": "r²SCAN", "program": "dft", "energy_above_hull_meV_per_atom": 0, "magnetic_order": "none"}, "notes_on_the_results": {"notes": ["If it's really a metal, free electrons largely hide the infrared lines.", "A separate calculation of its harmonic spectrum, by frozen waves, found no imaginary mode at its own wavevectors."]}, "run_times": {"this_property": ["r²SCAN relaxation in a fixed cell, 5 runs (4 atoms, 3,200 k-points): from 8 s (1 step) to 13 s (3 steps) on 16 vCPUs (AMD EPYC), summing to 53 s.", "r²SCAN DFPT Γ-point phonons with their ground state, 3 runs (4 atoms, 3,200 k-points): 3.7 to 3.8 min each on 16 vCPUs (AMD EPYC), summing to 11 min.", "Together these used 3.2 vCPU-hours."]}}